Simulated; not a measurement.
{"formula": "SrZnOS", "space_group": "P6_3mc", "property": "spontaneous polarisation and its reversal", "method": {"name": "r²SCAN, by the Berry phase along a path from a relaxed non-polar structure, at 0 K", "program": "The DFT code, with our own scripts for that structure, the path, the branch and the barrier", "known_error": "The error of these figures isn't known, since our tests against measurement counted no such run."}, "notes": ["References were sought only in the crystal's primitive cell. An antipolar order that needs a larger cell wasn't tried, and could lie far lower, even below the crystal.", "The search can miss a real ferroelectric, as in our tests it did NaNO₂, which reverses by turning its groups.", "The remaining notes are on the crystal's structure and ground state.", "The gap in r²SCAN is typically 20 to 30% too narrow, by our tests."], "caution": "Some of these results are doubtful; see the notes after them.", "structure": {"cell": {"a": 3.911, "c": 11.575}, "sites": [["Sr", "2b", "1/3", "2/3", 0], ["Zn", "2a", 0, 0, 0.2307], ["O", "2a", 0, 0, 0.0678], ["S", "2b", "1/3", "2/3", 0.3038]], "relaxed_in": "r²SCAN", "starting_structure": "a calculated one, made by putting other elements into a structure from the Materials Project or the Crystallography Open Database and relaxing it with the learned potential PET-OMat"}, "values": {"spontaneous_polarisation_μC_per_cm2": null, "switching_barrier_upper_bound_meV_per_atom": null, "polar_well_depth_upper_bound_meV_per_atom": null, "ideal_switching_field_upper_bound_MV_per_cm": null}, "ground_state": {"method": "r²SCAN", "program": "dft", "energy_above_hull_meV_per_atom": 0, "magnetic_order": "none"}, "notes_on_the_results": {"notes": ["This run failed a check, so its figures are only in these notes, as calculated, and aren't given as values. The route that was found is so long and so high that it says little of the crystal's own polarisation.", "The polarisation came out as 68.1 μC/cm², along −c. The polarisation is the change from the reference, a non-polar structure halfway to the reversed crystal, on the one branch that the Berry phase follows over 10 points of a path from there to the crystal, which are interpolated and not relaxed. It is the charge that this route carries, and one that moves other atoms, or turns whole molecules, can give another size or the opposite sign.", "Relaxed with its symmetry held, the reference has space group C2/c, and came out 503 meV per atom above the crystal.", "With its own axes and origin, it has a = 3.98 Å, b = 7.899 Å, c = 10 Å and beta = 96.96°, with Sr at 4e (0, 0.3218, 0.25), Zn at 4a (0, 0, 0), O at 4e (0, 0.0063, 0.25) and S at 4c (0.25, 0.25, 0).", "From the reference to the crystal, the crystal's sites move along the polarisation by Sr +0.78, Zn +1.01, O 0.00 and S +0.16 Å, measured from the mean of the O atoms. The largest shift in any direction is 1.14 Å, of S.", "Barrier to reversal: 503 meV per atom, since the reference is the top of the path. Another route could be easier.", "Ideal switching field: 112 MV/cm, from the path's steepest slope of the energy against the polarisation, with the whole crystal turning over at once. Real crystals switch at far lower fields, by moving the walls between domains, if they don't break down first.", "The path has a gap at every point that was calculated, and the reference's is 0.59 eV.", "Another reference, in space group C2/c, lies 577 meV per atom above the crystal. It gives no polarisation, since it has no gap, or one under 0.15 eV, in r²SCAN (whose gaps are usually too narrow).", "The search found only far references, which take a large shear, or a shift of over 1.2 Å for some atom or 0.56 Å as a root mean square. A real crystal may well not switch by so long a route.", "A path with a barrier of over 300 meV per atom doesn't show that a field could reverse the crystal."]}, "run_times": {"this_property": ["The learned potential PET-OMat, screening of polarisation-switching paths (8 atoms, 2 paths): 13 s on 4 vCPUs (Intel Xeon).", "r²SCAN relaxation, 2 runs (8 atoms, 60 k-points): 39 s (8 steps) and 43 s (10 steps) on 4 vCPUs (Intel Xeon).", "r²SCAN relaxation, 2 runs (8 atoms): 5 s (147 k-points, 2 steps) and 11 s (300 k-points, 6 steps) on 16 vCPUs (AMD EPYC).", "r²SCAN single point (8 atoms, 288 k-points): 33 s on 4 vCPUs (Intel Xeon).", "r²SCAN single point (8 atoms, 640 k-points): 11 s on 16 vCPUs (AMD EPYC).", "r²SCAN single point with band energies (8 atoms, 160 k-points, bands at 258 k-points): 10 s on 16 vCPUs (AMD EPYC).", "r²SCAN single point with band energies (8 atoms, 160 k-points, bands at 20 k-points): 23 s on 4 vCPUs (Intel Xeon).", "r²SCAN single point with Berry-phase polarisation, 9 runs (8 atoms, 720 k-points): 11 to 17 s each on 16 vCPUs, summing to 1.9 min.", "r²SCAN single point with Berry-phase polarisation (8 atoms, 720 k-points): 15 s on 4 vCPUs (Intel Xeon).", "Together these used 52 vCPU-minutes."]}}